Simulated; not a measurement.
{"formula": "ScHf2ZrP4", "space_group": "P2/m", "property": "Bader charges", "method": {"name": "r²SCAN, with Bader's analysis of the density", "program": "our DFT code", "known_error": "In our tests on over 100 crystals, our DFT code's and VASP's mean charges of an element differed by 0.01 e in the median, and by about 0.3 e at most, in perchlorates, where our DFT code's match a calculation with all the electrons."}, "notes": ["A Bader charge is not an oxidation state: in a salt it's usually smaller, and in an alloy it also counts how the atoms share the space.", "Our own script averages the atoms' charges, and gives any maximum of the density on a bond between two like atoms of a non-metal or metalloid to those atoms.", "Electrons between the atoms, as in an electride, count as an atom's unless the density has a maximum there.", "The values leave out spin–orbit coupling."], "values": {"mean_charges_e": {"Sc": 1.65, "Hf": 1.84, "Zr": 1.76, "P": -1.77}, "mean_basin_volumes_Å3": {"Sc": 10.4, "Hf": 13.2, "Zr": 13.6, "P": 23.8}}, "structure": {"cell": {"a": 6.443, "b": 3.716, "c": 6.444, "beta": 109.38}, "sites": [["Sc", "1a", 0, 0, 0], ["Hf", "1e", 0.5, 0.5, 0], ["Hf", "1g", 0.5, 0, 0.5], ["Zr", "1f", 0, 0.5, 0.5], ["P", "2m", 0.2536, 0, 0.7523], ["P", "2n", 0.253, 0.5, 0.2499]], "relaxed_in": "r²SCAN", "starting_structure": "a calculated one from the Alexandria database"}, "ground_state": {"method": "r²SCAN", "program": "our DFT code", "energy_above_hull_meV_per_atom": 31, "magnetic_order": "none"}, "run_times": {"this_property": ["Our DFT code, r²SCAN single point with Bader charges (8 atoms, 616 k-points): 13 s on 16 vCPUs (AMD EPYC)."]}}